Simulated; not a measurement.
{"formula": "K3Rh2IrSe6", "space_group": "C2/m", "property": "electric field gradients and quadrupole couplings", "method": {"name": "r²SCAN", "program": "dft", "known_error": "These runs use's own PAW data, which differ from the ground state's."}, "notes": ["The gradients are for atoms at rest. Vzz is the tensor's principal value of largest size. A coupling is the size of eQVzz/h, for the isotope's tabulated quadrupole moment Q (Stone, IAEA, INDC(NDS)-0833, 2021). A site's number counts its element's sites in the structure's order.", "Spin–orbit coupling is left out, which can move the gradients at and beside Ir. In our tests it moved some heavy elements' by next to nothing, and Bi's in Bi₂Se₃ by over half."], "structure": {"cell": {"a": 6.687, "b": 11.58, "c": 7.432, "beta": 107.45}, "sites": [["K", "2a", 0, 0, 0], ["K", "4g", 0, 0.3331, 0], ["Rh", "4h", 0, 0.1667, 0.5], ["Ir", "2d", 0, 0.5, 0.5], ["Se", "4i", 0.2237, 0, 0.6703], ["Se", "8j", 0.2233, 0.3335, 0.6703]], "relaxed_in": "r²SCAN", "starting_structure": "a calculated one from the Alexandria database"}, "values": {"sites": {"K1": {"Vzz_1e21_V_per_m2": -1.87, "asymmetry": 0.05, "isotope": "39K", "quadrupole_coupling_size_MHz": 2.73, "highest_NQR_line_MHz": 1.37}, "K2": {"Vzz_1e21_V_per_m2": -1.87, "asymmetry": 0.02, "isotope": "39K", "quadrupole_coupling_size_MHz": 2.73, "highest_NQR_line_MHz": 1.37}, "Rh": {"Vzz_1e21_V_per_m2": 2.15, "asymmetry": 0.0}, "Ir": {"Vzz_1e21_V_per_m2": 7.55, "asymmetry": 0.0, "Vzz_axis": "at 61° to its shortest bond (to Se)", "isotope": "191Ir", "quadrupole_coupling_size_MHz": 149, "highest_NQR_line_MHz": 74.5}, "Se1": {"Vzz_1e21_V_per_m2": -9.38, "asymmetry": 0.35}, "Se2": {"Vzz_1e21_V_per_m2": -9.38, "asymmetry": 0.35}}}, "ground_state": {"method": "r²SCAN", "program": "dft", "energy_above_hull_meV_per_atom": 3, "magnetic_order": "none"}, "notes_on_the_results": {"notes": ["By Löwdin's projections in the DFT code, Ir's d orbitals hold 7.93 electrons, and dxy + dx²−y² − (dxz + dyz)/2 − dz² is −0.13, with z along the axis of Vzz. These counts move charge from anions to cations, so they compare only between sites with like neighbours, and to about 0.03 electron. A positive imbalance makes Vzz more positive, but uneven p orbitals, which aren't counted, often outweigh it.", "The gradient at Ir is less sure than the known error says.", "The remaining notes are on the crystal's structure and ground state.", "At its size, the gap in r²SCAN is typically 20 to 40% too narrow, by our tests, and can be under half the real one."]}, "run_times": {"this_property": ["r²SCAN single point with electric field gradients (12 atoms, 180 k-points): 75 s on 4 vCPUs (Intel Xeon).", "r²SCAN single point (12 atoms, 180 k-points): 31 s on 16 vCPUs (Intel Xeon).", "Together these used 13 vCPU-minutes."]}}